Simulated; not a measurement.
{"formula": "Co3Pt12Zn", "space_group": "P4/mmm", "property": "relaxed structure and formation energy", "method": {"name": "r²SCAN", "program": "our DFT code", "known_error": "On magnetic metals in our tests, it missed measured formation enthalpies by 0.08 eV per atom and volumes by 2% on average. Its competing phases and elements may have used any of our builds. Put on one zero, their energies agreed within 0.13 meV per atom in nine of ten, but about one magnetic run in fifty ended in another state."}, "notes": ["A learned potential took the relaxation's first steps, and DFT finished it. No distortion of lower symmetry was looked for, except any that an order of spins or orbitals brings, so the crystal may be unstable against one.", "The values with spin–orbit coupling rest on a further run, with no atom moved and the spins started along c. All the others leave it out. In our tests on six compounds, our DFT code and VASP differed by 0.01 eV per atom on average in the coupling's effect on the formation energy.", "The hull is built from a list of measured and predicted phases of these elements, in the same method. Most of those were relaxed by a learned potential and then loosely by DFT, which in a few left the potential's cell as it was.", "In our tests the cohesive energies of 22 transition metals missed by 0.4 eV per atom on average, and a compound carries its elements' errors in proportion.", "The states at the Fermi level are averaged over about 0.1 eV.", "A label such as Co1 counts that element's sites, in the structure's order.", "The formation energy is relative to ferromagnetic fcc Co (lower in r²SCAN than its usual form), fcc Pt and hcp Zn.", "Our list of phases has no other structure of this formula, so none was compared.", "r²SCAN puts the magnetic metals Cr, Fe and Co too low in energy beside many of their compounds, so one that has been made can seem unstable, most of all where that element is among its competing phases. In our tests, the formation energies of CoSb, Co₂P, Zr₂Co, HfCo₂, FeGe, FeSi and Cr₃Si lay about 0.1 to 0.2 eV per atom above measured ones, but those of Pt's alloys with Cr or Fe (CrPt₃, FePt, FePt₃ and Fe₃Pt) lay about as far below.", "r²SCAN can give a metal moments that are too large, or that the real one lacks, and can choose the wrong order."], "caution": "Some of these results are doubtful; see the notes after them.", "values": {"formation_energy_eV_per_atom": -0.194, "energy_above_hull_meV_per_atom": 0, "cohesive_energy_eV_per_atom": 5.43, "band_gap_eV": 0.0, "states_at_fermi_level_per_eV_per_atom": 0.81, "unenhanced_sommerfeld_coefficient_mJ_per_K2_per_mol_of_atoms": 1.91, "density_g_per_cm3": 18.42, "volume_Å3_per_atom": 14.55, "magnetic_order": "ferromagnetic", "kind_of_order_is_decided_in_this_method": false, "net_moment_μB_per_formula_unit": 9.04, "formation_energy_with_spin_orbit_eV_per_atom": -0.177, "band_gap_with_spin_orbit_eV": 0.0, "states_at_fermi_level_with_spin_orbit_per_eV_per_atom": 0.81, "dimensions_of_bonding": 3, "is_polar": false, "nearest_neighbours_Å": {"Co–Pt": 2.72, "Pt–Pt": 2.73, "Pt–Zn": 2.74}, "neighbours": {"Co1 and Co2": "12 Pt at 2.72 to 2.74 Å [cuboctahedron]", "Pt1, Pt3 and Pt4": "8 Pt at 2.73 to 2.74 Å and 4 Co at 2.73 to 2.74 Å [cuboctahedron]", "Pt2": "4 Zn at 2.74 Å and 8 Pt at 2.76 Å [cuboctahedron]", "Pt5": "2 Co at 2.72 Å, 8 Pt (2 at 2.73, 4 at 2.74 and 2 at 2.76 Å) and 2 Zn at 2.76 Å [cuboctahedron]", "Zn": "12 Pt (4 at 2.74 and 8 at 2.76 Å) [cuboctahedron]"}, "shortest_distances_of_other_pairs_Å": {"Co–Co": 3.87, "Co–Zn": 3.87, "Zn–Zn": 3.88}, "lowest_mixture_of_other_formulas": [{"formula": "CoPt6Zn", "space_group": "P4/mmm", "share_of_atoms": 0.5, "formation_energy_eV_per_atom": -0.255, "structure_is_from": "Alexandria"}, {"formula": "Co2Pt7", "space_group": "Fmmm", "share_of_atoms": 0.375, "formation_energy_eV_per_atom": -0.123, "structure_is_by_analogy": true}, {"formula": "CoPt2", "space_group": "I4/mmm", "share_of_atoms": 0.125, "formation_energy_eV_per_atom": -0.152, "structure_is_from": "Alexandria"}], "energy_above_that_mixture_meV_per_atom": -1}, "structure": {"cell": {"a": 3.878, "c": 15.483}, "sites": [["Co", "1a", 0, 0, 0], ["Co", "2g", 0, 0, 0.25], ["Pt", "1c", 0.5, 0.5, 0], ["Pt", "1d", 0.5, 0.5, 0.5], ["Pt", "2h", 0.5, 0.5, 0.2491], ["Pt", "4i", 0, 0.5, 0.1245], ["Pt", "4i", 0, 0.5, 0.3733], ["Zn", "1b", 0, 0, 0.5]], "relaxed_in": "r²SCAN", "before_relaxation": {"source": "a calculated one from the Alexandria database", "space_group": "P4/mmm", "cell": {"a": 3.896, "c": 15.611}, "sites": [["Co", "1a", 0, 0, 0], ["Co", "2g", 0, 0, 0.2486], ["Pt", "1c", 0.5, 0.5, 0], ["Pt", "1d", 0.5, 0.5, 0.5], ["Pt", "2h", 0.5, 0.5, 0.2484], ["Pt", "4i", 0, 0.5, 0.1242], ["Pt", "4i", 0, 0.5, 0.3721], ["Zn", "1b", 0, 0, 0.5]]}}, "notes_on_the_results": {"notes": ["The magnetic order is undecided, since the lowest states are too close to rank with confidence."]}, "run_times": {"relaxation_and_ground_state": ["The learned potential PET-OMat, first guess at the structure, which DFT may not use (16 atoms): 11 s on 4 vCPUs (AMD EPYC).", "Our DFT code, r²SCAN single point, 4 runs (16 atoms): from 33 s (243 k-points, light settings) to 97 s (200 k-points, spin-polarised, light settings) on 4 vCPUs (Intel Xeon), summing to 4.1 min.", "Our DFT code, r²SCAN single point, 19 runs (spin-polarised): from 8 s (16 atoms, 243 k-points, light settings) to 5.6 min (64 atoms, 64 k-points, light settings) on 16 vCPUs, summing to 18 min.", "Our DFT code, r²SCAN relaxation, 2 runs (16 atoms, spin-polarised, 4 steps): 15 s (196 k-points) and 65 s (1,152 k-points) on 16 vCPUs (AMD EPYC).", "Our DFT code, r²SCAN single point with band energies (16 atoms, 1,152 k-points, bands at 111 k-points, spin-polarised): 1.8 min on 16 vCPUs (Intel Xeon).", "Our DFT code, r²SCAN single point with density of states (16 atoms, 98 k-points, 784-point k-mesh for the density of states, spin-polarised): 30 s on 16 vCPUs (Intel Xeon).", "Our DFT code, r²SCAN+SOC single point with density of states (16 atoms, 98 k-points, 784-point k-mesh for the density of states): 2.4 min on 16 vCPUs (Intel Xeon).", "Together these used 6.7 vCPU-hours."]}}